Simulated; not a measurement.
{"formula": "CoNi2Rh9", "space_group": "P4/mmm", "property": "orbital make-up of the electronic states", "method": {"name": "r²SCAN, with Löwdin's projections of the states", "program": "our DFT code", "known_error": "In our tests on 61 crystals, our DFT code and VASP agreed within 0.05 eV on a centre and 1 point on a share nine times in ten, but another choice of orbitals often changes a share by 10 to 60% of itself, and typically moves a centre by 0.1 eV, or by 0.3 for an early metal's d and 0.7 for a metal's p."}, "notes": ["Our DFT code projects the states on free atoms' orbitals, made orthogonal by Löwdin's method, and our own script averages over energy, so counts and shares are approximate.", "A shell's centre is the mean energy of the middle 80% of its filled states, over all its element's atoms, and its marks are the means around their 10% and 90% points. Its count includes its share of the bonds, so a formally empty shell has one too.", "Energies are from the Fermi level, and states are counted down to −12 eV. A shell may have gaps between its marks, so its centre is a mean and needn't be a level. Weight in a distant band can pull a mark far out, and the centre too.", "Densities of states are of both spins, and are converged to about 5%, except beside narrow peaks and in dips. Those at the Fermi level are averaged over about 0.1 eV, so beside a steep edge they take in its tail.", "The rest of the states lies in shells that aren't named, such as most elements' outer s, or in no orbital, as between the atoms. Most metals' empty p shells aren't projected on, so their neighbours' counts and shares take in part of that weight.", "The remaining notes are on the crystal's structure and ground state.", "r²SCAN puts the magnetic metals Cr, Fe and Co too low in energy beside many of their compounds, so one that has been made can seem unstable, most of all where that element is among its competing phases.", "r²SCAN can give a metal moments that are too large, or that the real one lacks, and can choose the wrong order."], "structure": {"cell": {"a": 3.757, "c": 11.206}, "sites": [["Co", "1a", 0, 0, 0], ["Ni", "2g", 0, 0, 0.3342], ["Rh", "1c", 0.5, 0.5, 0], ["Rh", "2e", 0, 0.5, 0.5], ["Rh", "2h", 0.5, 0.5, 0.3333], ["Rh", "4i", 0, 0.5, 0.166]], "relaxed_in": "r²SCAN", "starting_structure": "a calculated one from the Alexandria database"}, "values": {"filled_shells": {"Co 3d": {"electrons_per_atom": 7.5, "centre_eV": -3.0, "lower_mark_eV": -5.2, "upper_mark_eV": -0.7}, "Ni 3d": {"electrons_per_atom": 8.7, "centre_eV": -2.21, "lower_mark_eV": -4.3, "upper_mark_eV": -0.7}, "Rh 4d": {"electrons_per_atom": 8.2, "centre_eV": -3.01, "lower_mark_eV": -5.4, "upper_mark_eV": -0.7}}, "states_at_the_fermi_level_per_eV_per_atom": 0.9, "mean_states_per_eV_per_atom_in_ranges_from_the_fermi_level": {"−1.5 to 0 eV": 1.5, "−0.3 to 0 eV": 0.94, "0 to 0.3 eV": 0.94, "0 to 1.5 eV": 0.98}, "shares_at_the_fermi_level_percent": {"Rh 4d": 74, "Ni 3d": 13, "Co 3d": 6, "the rest": 7}, "states_at_the_fermi_level_per_eV_per_atom_of_its_element": {"Co 3d": 0.67, "Ni 3d": 0.68, "Rh 4d": 0.88}}, "ground_state": {"method": "r²SCAN", "program": "our DFT code", "energy_above_hull_meV_per_atom": 24, "magnetic_order": "ferromagnetic"}, "notes_on_the_results": {"notes": ["Within 1.5 eV of the Fermi level the density of states, per eV and atom and averaged over about 0.1 eV, is highest (2.10) at −0.75 eV. Within 1.5 eV of the Fermi level it is lowest (0.45) at the upper end of that range."]}, "run_times": {"this_property": ["Our DFT code, r²SCAN single point with density of states (12 atoms, 400 k-points, 1,944-point k-mesh for the density of states, spin-polarised): 2.0 min on 16 vCPUs (Intel Xeon)."]}}